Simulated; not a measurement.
{"formula": "SrNiIrZn", "space_group": "R3m", "property": "electric field gradients and quadrupole couplings", "method": {"name": "r²SCAN", "program": "our DFT code", "known_error": "These runs use's own PAW data, which differ from the ground state's."}, "notes": ["The gradients are for atoms at rest. Vzz is the tensor's principal value of largest size. A coupling is the size of eQVzz/h, for the isotope's tabulated quadrupole moment Q (Stone, IAEA, INDC(NDS)-0833, 2021).", "Spin–orbit coupling is left out, which can move the gradients at and beside Ir. In our tests it moved some heavy elements' by next to nothing, and Bi's in Bi₂Se₃ by over half."], "caution": "Some of these results are doubtful; see the notes after them.", "structure": {"cell": {"a": 4.231, "c": 15.666}, "sites": [["Sr", "3a", 0, 0, 0], ["Ni", "3a", 0, 0, 0.1891], ["Ir", "3a", 0, 0, 0.5087], ["Zn", "3a", 0, 0, 0.8093]], "relaxed_in": "r²SCAN", "starting_structure": "a calculated one from the Alexandria database"}, "values": {"sites": {"Sr": {"Vzz_1e21_V_per_m2": -8.88, "asymmetry": 0.0, "isotope": "87Sr", "quadrupole_coupling_size_MHz": 65.5, "highest_NQR_line_MHz": 10.9}, "Ni": {"Vzz_1e21_V_per_m2": -7.45, "asymmetry": 0.0, "isotope": "61Ni", "quadrupole_coupling_size_MHz": 29.2, "highest_NQR_line_MHz": 14.6}, "Ir": {"Vzz_1e21_V_per_m2": 7.89, "asymmetry": 0.0, "Vzz_axis": "along c", "isotope": "191Ir", "quadrupole_coupling_size_MHz": 156, "highest_NQR_line_MHz": 77.8}, "Zn": {"Vzz_1e21_V_per_m2": 10.4, "asymmetry": 0.0, "isotope": "67Zn", "quadrupole_coupling_size_MHz": 30.6, "highest_NQR_line_MHz": 9.17}}}, "ground_state": {"method": "r²SCAN", "program": "our DFT code", "energy_above_hull_meV_per_atom": 41, "magnetic_order": "none"}, "notes_on_the_results": {"notes": ["By Löwdin's projections in our DFT code, Ir's d orbitals hold 8.36 electrons, and dxy + dx²−y² − (dxz + dyz)/2 − dz² is −0.32, with z along the axis of Vzz. These counts move charge from anions to cations, so they compare only between sites with like neighbours, and to about 0.03 electron. A positive imbalance makes Vzz more positive, but uneven p orbitals, which aren't counted, often outweigh it.", "The gradient at Ir is less sure than the known error says.", "The gradient at Ni is less sure than the known error says. In our repeats of gradients over 0.3 × 10²¹ V/m² that passed our other checks, our DFT code's and VASP's sizes differed by over a quarter at 17 of 48 sites of Ni, against 4% of the sites of most other elements.", "At Sr, Ni and Zn, a coarser mesh of k-points may change the gradient by up to a quarter, or by 0.04 × 10²¹ V/m² where it is small."]}, "run_times": {"this_property": ["Our DFT code, r²SCAN single point with electric field gradients (4 atoms, 16,000 k-points): 2.4 min on 4 vCPUs (Intel Xeon).", "Our DFT code, r²SCAN single point with electric field gradients on a coarser k-mesh as a check (4 atoms, 5,292 k-points): 83 s on 4 vCPUs (Intel Xeon).", "Our DFT code, r²SCAN single point (4 atoms, 2,560 k-points): 39 s on 4 vCPUs (AMD EPYC).", "Together these used 18 vCPU-minutes."]}}